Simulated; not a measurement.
{"material": "amorphous SiO₂/largely crystalline HfO₂ with an oxide layer of 50% Dy and 50% La", "family": "dipole layers between amorphous silica and largely crystalline hafnia", "design": {"dopant": "La", "codopant": "Dy", "share": 50}, "added_cations_1e14_per_cm2": {"Dy": 3.63, "La": 3.63}, "method": "Learned potentials made this structure. NEP89 quenched the two films, and PET-MAD relaxed them, and then, with every mass set to 25 u, melted the middle of the stack at 5000 K, held it at 3200 K for 4.5 ps, cooled it to 1400 K in 9 ps and then to 100 K, and relaxed it. r²SCAN in our DFT code at 500 eV (PAW, Γ point, dipole correction) then relaxed it for up to 12 steps, towards 0.12 eV/Å. Atoms tagged 0 stayed where the potentials put them, and those tagged 2 moved as one body. The undoped stacks' and crystalline oxides' values were calculated beforehand in our DFT code, with the same PAW files. A threshold shift is the vacuum step of a blank, which is the same stack with a layer of HfO₂, less this stack's. The learned potential is poor for open 4f shells, so it melted Y in place of Dy, and only the DFT relaxation tells the two apart. There Dy is trivalent, with its 4f electrons held in the core, so their levels are left out of the gap.", "check_against_measurements": "This method missed its check: for six elements, differences between mean shifts were 0.32 V off, where 0.25 was allowed and predicting no change gives 0.44. That supports a large change's direction, and not its size. The other quantities are unchecked. Measured with Dy alone, in other stacks: about −0.25 V from a 1 nm cap, of which an unknown share reached the interface (Van Elshocht et al., Journal of Vacuum Science and Technology B 27, 209, 2009).", "limits": "There is no silicon channel, gate metal or fixed charge, and the layer was put at the interface by hand. The potentials have no explicit long-range electrostatics. PET-MAD's energies favour large dipoles more than r²SCAN's do, so it probably exaggerates differences between layers. The slab's free faces can set its gap. The melt's height is fixed by an assumed volume for each oxide, which the added thickness mostly repeats.", "note": "This is one small glass. Its step scatters from glass to glass by 0.6 to 1.2 V, depending on the layer, so only the mean of many is a prediction. A state's shares are as our DFT code divides it among the atoms, and another division would give other shares.", "caution": "Some of these results are doubtful; see the notes after them.", "zero_of_the_shifts": "The blank only adds HfO₂ to HfO₂, which should shift nothing, yet its vacuum step lies 0.26 ± 0.05 V from that of the stack with no layer, for an unknown cause. So the zero of these shifts is unsure by about that much, and those from the blank were mostly more negative than the measured ones.", "threshold_shift_of_all_cells_V": {"mean": -0.479, "standard_error": 0.073, "cells": 128, "mean_from_the_stack_with_no_layer": -0.215}, "r2SCAN": {"vacuum_step_hafnia_less_silica_eV": -3.179, "slab_gap_eV": 3.022, "highest_filled_state_shares": {"O": 0.95, "Si": 0.03, "Hf": 0.0, "La": 0.0, "Dy": 0.01}, "lowest_empty_state_shares": {"O": 0.39, "Si": 0.0, "Hf": 0.61, "La": 0.0, "Dy": 0.0}, "threshold_shift_V": 2.263, "largest_force_left_eV_per_angstrom": 0.09, "dopants": {"Dy": {"effective_coordination_number": 4.87, "oxygen_bond_angstrom": 2.223, "share_of_its_oxygens_on_Si": 0.61, "share_of_its_oxygens_on_Hf": 0.44}, "La": {"effective_coordination_number": 4.95, "oxygen_bond_angstrom": 2.379, "share_of_its_oxygens_on_Si": 0.61, "share_of_its_oxygens_on_Hf": 0.5}}, "Si_O_Si_bridges": 37, "oxygens_on_one_Si": 22, "O_O_bonds": 0}, "structure_from_the_learned_potentials": {"cell_angstrom": [10.5, 10.5, 30.0], "elements": "O O O O O O O O O O Si O O Si O Si O Si Si Si O O Si O Si Si O O O O O O O O O Si Si Si Si O O O O Si Si Si Si O O O O O O Si O Si Si Si O Si Si O O O Si O O O O O O O O O Hf O O Hf O O O O Hf Hf O Hf Hf O O O O O O O Hf Hf Hf O O O Hf O O O O Hf O O O O O Hf Hf O O O O Hf O O O Hf Hf O O Hf Hf O O O Hf O Hf O O Hf Hf O Hf O Hf O O O La Dy Dy O La O O O O Dy O La O O La O Dy O O O", "tags": "11111101011001100110110011000111111010000000110010101101010001010100000021221212222211112112111112211221111222121222221121212211222221111121221111111111111111111111", "positions_angstrom": [[10.398, 3.791, 13.602], [9.005, 1.579, 13.525], [9.33, 10.125, 11.092], [1.293, 0.442, 10.25], [9.844, 5.39, 11.554], [9.505, 4.394, 16.146], [4.453, 9.65, 7.049], [7.269, 8.498, 12.859], [8.537, 1.467, 6.6], [8.111, 7.072, 10.734], [10.378, 2.259, 13.036], [7.376, 3.233, 5.287], [0.946, 4.693, 7.289], [2.766, 1.81, 13.254], [4.086, 8.124, 18.655], [6.876, 3.673, 9.21], [5.668, 2.308, 6.812], [4.914, 0.221, 14.518], [1.419, 2.029, 10.56], [7.638, 4.477, 6.328], [7.634, 4.583, 10.298], [6.999, 2.128, 9.644], [7.037, 1.801, 6.072], [3.736, 7.984, 9.108], [9.363, 5.964, 15.763], [10.315, 10.264, 9.858], [4.227, 7.091, 6.701], [0.634, 2.072, 6.88], [2.06, 8.692, 7.182], [6.304, 6.132, 12.678], [1.202, 1.474, 13.673], [3.984, 5.794, 10.562], [6.009, 0.224, 10.926], [0.082, 2.409, 11.425], [8.291, 7.795, 18.623], [10.15, 5.696, 7.312], [8.092, 9.169, 17.748], [1.544, 3.213, 7.618], [5.978, 0.838, 9.459], [6.539, 0.26, 5.695], [0.088, 8.867, 9.014], [5.784, 6.479, 8.677], [7.687, 3.846, 7.826], [4.573, 2.698, 7.938], [3.658, 6.728, 16.006], [4.749, 6.976, 9.835], [0.469, 8.68, 7.432], [9.09, 5.178, 6.187], [5.617, 7.87, 10.869], [5.279, 3.87, 8.852], [3.7, 0.49, 13.454], [10.352, 9.984, 6.657], [4.287, 0.531, 16.058], [6.871, 7.358, 11.742], [9.738, 0.863, 8.787], [0.095, 5.314, 13.008], [5.798, 6.813, 7.07], [8.842, 5.694, 10.305], [4.536, 1.378, 8.894], [9.944, 0.983, 7.186], [3.575, 8.362, 7.519], [6.691, 1.636, 17.409], [6.461, 5.6, 6.241], [3.43, 2.999, 14.137], [6.073, 9.755, 6.912], [2.663, 2.33, 11.653], [9.519, 5.755, 8.806], [6.605, 8.215, 6.76], [3.15, 3.108, 7.277], [6.627, 10.364, 8.327], [1.504, 2.949, 9.206], [10.481, 7.232, 6.915], [4.642, 1.373, 22.896], [1.137, 7.752, 18.894], [1.139, 8.094, 24.285], [1.137, 9.348, 22.702], [9.362, 9.72, 16.973], [6.388, 5.51, 23.185], [4.664, 2.54, 18.992], [1.142, 6.623, 22.898], [6.388, 4.135, 24.655], [8.136, 9.35, 22.702], [9.889, 5.512, 23.185], [4.641, 2.843, 24.287], [2.869, 7.918, 20.792], [1.274, 3.992, 20.683], [9.852, 1.029, 18.996], [9.912, 5.035, 21.002], [8.139, 6.626, 22.895], [9.893, 1.911, 17.209], [6.409, 5.229, 21.069], [1.142, 4.097, 22.705], [4.637, 5.327, 19.005], [6.382, 10.491, 21.021], [2.945, 6.503, 19.173], [1.152, 9.122, 20.556], [2.888, 1.405, 19.285], [2.891, 1.695, 24.713], [2.889, 4.136, 24.664], [1.225, 10.39, 18.829], [7.99, 4.032, 20.63], [9.884, 1.697, 24.712], [2.891, 6.947, 24.713], [6.321, 2.788, 20.791], [5.196, 9.148, 14.799], [4.733, 9.232, 16.986], [2.474, 2.34, 17.526], [6.388, 9.387, 24.66], [8.14, 1.378, 22.887], [4.639, 6.625, 22.894], [2.833, 0.001, 20.956], [9.887, 0.26, 23.186], [4.701, 4.002, 20.547], [6.388, 6.944, 24.712], [9.889, 6.946, 24.711], [4.645, 9.35, 22.7], [4.636, 4.098, 22.704], [2.889, 0.261, 23.185], [9.811, 7.849, 20.701], [0.711, 2.464, 19.52], [1.138, 1.373, 22.902], [4.582, 9.088, 20.504], [4.641, 8.094, 24.285], [2.936, 2.779, 20.765], [2.889, 9.388, 24.654], [8.139, 2.844, 24.281], [6.392, 1.36, 19.338], [8.009, 10.245, 19.036], [8.139, 4.102, 22.699], [6.394, 1.694, 24.71], [8.138, 8.095, 24.286], [9.888, 4.138, 24.656], [6.391, 0.258, 23.184], [1.101, 5.148, 18.999], [6.261, 1.067, 14.246], [9.914, 6.481, 19.188], [7.966, 8.933, 20.687], [9.972, 10.472, 20.933], [1.139, 2.846, 24.289], [4.632, 0.02, 18.901], [2.89, 5.508, 23.19], [9.884, 9.388, 24.658], [6.278, 7.989, 20.516], [8.376, 5.128, 18.941], [8.023, 2.438, 15.747], [7.625, 0.126, 12.288], [6.279, 7.264, 14.52], [3.027, 8.266, 16.094], [4.532, 2.901, 16.473], [6.364, 4.213, 16.468], [5.174, 7.109, 16.591], [8.425, 2.258, 19.701], [4.09, 6.198, 14.564], [6.588, 5.869, 17.789], [9.905, 6.238, 14.233], [0.919, 8.828, 16.808], [6.703, 9.158, 17.016], [7.856, 6.544, 15.921], [3.741, 4.977, 12.554], [2.879, 5.298, 20.969], [0.738, 3.601, 17.312], [10.248, 6.736, 16.943], [1.63, 5.675, 12.862], [2.802, 5.824, 17.034]]}, "structure_after_r2SCAN": {"cell_angstrom": [10.5, 10.5, 30.0], "elements": "O O O O O O O O O O Si O O Si O Si O Si Si Si O O Si O Si Si O O O O O O O O O Si Si Si Si O O O O Si Si Si Si O O O O O O Si O Si Si Si O Si Si O O O Si O O O O O O O O O Hf O O Hf O O O O Hf Hf O Hf Hf O O O O O O O Hf Hf Hf O O O Hf O O O O Hf O O O O O Hf Hf O O O O Hf O O O Hf Hf O O Hf Hf O O O Hf O Hf O O Hf Hf O Hf O Hf O O O La Dy Dy O La O O O O Dy O La O O La O Dy O O O", "tags": "11111101011001100110110011000111111010000000110010101101010001010100000021221212222211112112111112211221111222121222221121212211222221111121221111111111111111111111", "positions_angstrom": [[10.098, 3.715, 13.542], [8.938, 1.441, 13.436], [9.322, 10.092, 11.081], [1.274, 0.419, 10.261], [9.853, 5.382, 11.483], [9.354, 4.377, 16.008], [4.453, 9.65, 7.049], [7.269, 8.396, 12.811], [8.537, 1.467, 6.6], [8.109, 7.078, 10.649], [10.261, 2.206, 12.934], [7.376, 3.233, 5.287], [0.946, 4.693, 7.289], [2.679, 1.763, 13.15], [3.911, 8.039, 18.397], [6.876, 3.673, 9.21], [5.668, 2.308, 6.812], [4.79, 0.157, 14.318], [1.367, 2.011, 10.512], [7.638, 4.477, 6.328], [7.628, 4.576, 10.302], [6.987, 2.13, 9.667], [7.037, 1.801, 6.072], [3.736, 7.984, 9.108], [9.244, 5.932, 15.598], [10.302, 10.249, 9.846], [4.227, 7.091, 6.701], [0.634, 2.072, 6.88], [2.06, 8.692, 7.182], [6.373, 6.003, 12.573], [1.115, 1.511, 13.587], [3.919, 5.765, 10.477], [5.973, 0.182, 10.906], [0.013, 2.407, 11.347], [8.197, 7.735, 18.37], [10.15, 5.696, 7.312], [7.978, 9.09, 17.474], [1.544, 3.213, 7.618], [5.978, 0.838, 9.459], [6.539, 0.26, 5.695], [0.088, 8.867, 9.014], [5.784, 6.479, 8.677], [7.687, 3.846, 7.826], [4.573, 2.698, 7.938], [3.54, 6.633, 15.76], [4.724, 6.954, 9.812], [0.469, 8.68, 7.432], [9.09, 5.178, 6.187], [5.576, 7.805, 10.894], [5.279, 3.87, 8.852], [3.557, 0.407, 13.277], [10.352, 9.984, 6.657], [4.153, 0.443, 15.854], [6.879, 7.276, 11.672], [9.738, 0.863, 8.787], [0.016, 5.206, 12.948], [5.798, 6.813, 7.07], [8.829, 5.687, 10.266], [4.536, 1.378, 8.894], [9.944, 0.983, 7.186], [3.575, 8.362, 7.519], [6.588, 1.602, 17.151], [6.461, 5.6, 6.241], [3.387, 2.899, 14.056], [6.073, 9.755, 6.912], [2.608, 2.336, 11.589], [9.519, 5.755, 8.806], [6.605, 8.215, 6.76], [3.15, 3.108, 7.277], [6.627, 10.364, 8.327], [1.504, 2.949, 9.206], [10.481, 7.232, 6.915], [4.513, 1.258, 22.6], [1.029, 7.646, 18.67], [1.011, 7.979, 23.989], [1.008, 9.233, 22.406], [9.266, 9.69, 16.76], [6.259, 5.394, 22.889], [4.534, 2.414, 18.742], [1.013, 6.507, 22.602], [6.259, 4.02, 24.359], [8.007, 9.235, 22.406], [9.76, 5.396, 22.889], [4.512, 2.727, 23.991], [2.754, 7.814, 20.554], [1.143, 3.875, 20.385], [9.727, 0.928, 18.65], [9.796, 4.93, 20.732], [8.01, 6.51, 22.599], [9.794, 1.877, 16.92], [6.281, 5.125, 20.78], [1.014, 3.981, 22.409], [4.502, 5.212, 18.722], [6.262, 10.387, 20.75], [2.813, 6.398, 18.912], [1.032, 9.023, 20.27], [2.749, 1.31, 18.996], [2.762, 1.58, 24.417], [2.76, 4.02, 24.368], [1.115, 10.29, 18.534], [7.878, 3.928, 20.332], [9.756, 1.581, 24.416], [2.762, 6.831, 24.417], [6.211, 2.698, 20.495], [5.089, 9.086, 14.569], [4.615, 9.153, 16.746], [2.363, 2.245, 17.261], [6.26, 9.271, 24.364], [8.011, 1.263, 22.591], [4.51, 6.509, 22.598], [2.71, -0.097, 20.675], [9.758, 0.145, 22.89], [4.574, 3.889, 20.255], [6.259, 6.828, 24.416], [9.76, 6.831, 24.415], [4.516, 9.234, 22.404], [4.508, 3.982, 22.408], [2.76, 0.145, 22.889], [9.691, 7.748, 20.455], [0.599, 2.339, 19.236], [1.009, 1.258, 22.606], [4.453, 8.982, 20.216], [4.512, 7.979, 23.989], [2.807, 2.684, 20.485], [2.761, 9.272, 24.358], [8.01, 2.729, 23.985], [6.279, 1.26, 19.055], [7.863, 10.163, 18.757], [8.01, 3.987, 22.403], [6.265, 1.578, 24.414], [8.009, 7.979, 23.99], [9.759, 4.022, 24.36], [6.263, 0.142, 22.888], [0.98, 5.039, 18.718], [6.113, 1.056, 14.094], [9.799, 6.39, 18.933], [7.852, 8.838, 20.388], [9.842, 10.365, 20.637], [1.01, 2.73, 23.993], [4.539, -0.09, 18.624], [2.761, 5.392, 22.894], [9.755, 9.272, 24.362], [6.157, 7.895, 20.195], [8.25, 5.059, 18.689], [7.917, 2.458, 15.467], [7.589, 0.005, 12.234], [6.178, 7.181, 14.364], [2.909, 8.17, 15.814], [4.458, 2.842, 16.249], [6.259, 4.218, 16.225], [5.028, 7.032, 16.39], [8.329, 2.161, 19.421], [4.035, 6.115, 14.341], [6.462, 5.828, 17.58], [9.836, 6.209, 14.104], [0.822, 8.725, 16.538], [6.592, 9.058, 16.741], [7.761, 6.545, 15.768], [3.706, 4.821, 12.39], [2.742, 5.192, 20.692], [0.661, 3.536, 17.011], [10.145, 6.683, 16.766], [1.583, 5.37, 12.911], [2.664, 5.731, 16.775]]}, "notes_on_the_results": {"known_limit": "Where our DFT code holds a lanthanide's 4f shell in the core, it uses pslibrary's PAW files with an added f projector. That projector was set by agreement with VASP, so a repeat in VASP isn't wholly independent. "}, "run_times": ["melt and quench of 2 cells with the learned potential PET-MAD, 64 runs (164 atoms): 2,774 to 5,912 s each on 4 vCPUs (AMD EPYC, Intel Xeon).", "r²SCAN relaxation in our DFT code, 128 runs (164 atoms): 111 to 2,070 s each on 16 vCPUs (AMD EPYC, Intel Xeon).", "HSE06 single point in our DFT code, 4 runs (164 atoms): 469 to 1,177 s each on 16 vCPUs (AMD EPYC, Intel Xeon)."]}